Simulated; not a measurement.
{"formula": "BaBi2", "space_group": "C2/m", "property": "relaxed structure and formation energy", "method": {"name": "r²SCAN+rVV10", "program": "dft"}, "notes": ["A learned potential took the relaxation's first steps, and DFT finished it. No distortion of lower symmetry was looked for, except any that an order of spins or orbitals brings, so the crystal may be unstable against one.", "The hull is built from a list of measured and predicted phases of these elements, in the same method. Most of those were relaxed by a learned potential and then loosely by DFT, which in a few left the potential's cell as it was.", "Without spin–orbit coupling, which lowers free atoms of Tl, Pb, Bi and Po, the cohesive energy is too high.", "The states at the Fermi level are averaged over about 0.1 eV.", "A label such as Bi1 counts that element's sites, in the structure's order.", "The formation energy is relative to bcc Ba and rhombohedral Bi."], "structure": {"cell": {"a": 12.863, "b": 5.207, "c": 7.101, "beta": 99.48}, "sites": [["Ba", "4i", 0.1277, 0, 0.3109], ["Bi", "4i", 0.1986, 0, 0.8484], ["Bi", "4i", 0.4302, 0, 0.2998]], "relaxed_in": "r²SCAN+rVV10", "before_relaxation": {"source": "a calculated one from the Open Quantum Materials Database", "space_group": "C2/m", "cell": {"a": 12.744, "b": 5.319, "c": 7.051, "beta": 98.83}, "sites": [["Ba", "4i", 0.1258, 0, 0.3074], ["Bi", "4i", 0.1969, 0, 0.8417], ["Bi", "4i", 0.4285, 0, 0.2955]]}}, "values": {"formation_energy_eV_per_atom": -0.729, "energy_above_hull_meV_per_atom": 87, "cohesive_energy_eV_per_atom": 3.17, "band_gap_eV": 0.0, "states_at_fermi_level_per_eV_per_atom": 0.47, "unenhanced_sommerfeld_coefficient_mJ_per_K2_per_mol_of_atoms": 1.11, "density_g_per_cm3": 7.86, "volume_Å3_per_atom": 39.1, "magnetic_order": "none", "formation_energy_with_spin_orbit_eV_per_atom": -0.739, "band_gap_with_spin_orbit_eV": 0.0, "states_at_fermi_level_with_spin_orbit_per_eV_per_atom": 0.42, "dimensions_of_bonding": 3, "is_polar": false, "nearest_neighbours_Å": {"Bi–Bi": 3.1, "Ba–Bi": 3.55}, "neighbours": {"Ba": "10 Bi at 3.55 to 4.16 Å", "Bi1": "4 Bi (2 at 3.17 and 2 at 3.50 Å) and 5 Ba at 3.55 to 4.16 Å [1 more Bi at 4.00 Å]", "Bi2": "3 Bi (1 at 3.10 and 2 at 3.17 Å) and 5 Ba (2 at 3.63, 1 at 3.90 and 2 at 3.96 Å)"}, "lowest_mixture_of_other_formulas": [{"formula": "Ba3Bi5", "space_group": "Fdd2", "share_of_atoms": 0.889, "formation_energy_eV_per_atom": -0.898, "structure_is_from": "Alexandria"}, {"formula": "Bi", "share_of_atoms": 0.111}], "energy_above_that_mixture_meV_per_atom": 69}, "notes_on_the_results": {"notes": ["The values with spin–orbit coupling rest on a further run, with no atom moved. All the others leave it out. The coupling's change in the states at the Fermi level is only rough, above all near a band's edge, since its tetrahedra aren't corrected for the bands' curvature.", "The crystal lies 87 meV per atom above another structure of this formula, one built by analogy with a form of BaSb₂, in space group P2_1/m. That structure has a formation energy of −0.817 eV per atom and 37.4 Å³ per atom, and is listed with 18 atoms in its primitive cell. On its own mesh of k-points, that structure's gap is zero in r²SCAN+rVV10.", "No moments survive from a start with parallel spins."], "on_the_method": {"known_error": "On compounds with a large volume per atom in our tests, it missed measured formation enthalpies by 0.06 eV per atom and volumes by 1.7% on average. Its competing phases and elements may have used any of our builds. Put on one zero, their energies agreed within 0.13 meV per atom in nine of ten, but about one magnetic run in fifty ended in another state."}}, "run_times": {"relaxation_and_ground_state": ["The learned potential PET-MAD, first guess at the structure, which DFT may not use (6 atoms): 9 s on 4 vCPUs (AMD EPYC).", "r²SCAN+rVV10 single point, 2 runs (6 atoms): 16 s (48 k-points, spin-polarised) and 18 s (162 k-points, light settings) on 4 vCPUs (Intel Xeon).", "r²SCAN+rVV10 single point (6 atoms, 162 k-points, spin-polarised, light settings): 7 s on 16 vCPUs (Intel Xeon).", "r²SCAN+rVV10 relaxation, 2 runs (6 atoms, 8 steps): 16 s (192 k-points) and 37 s (392 k-points) on 16 vCPUs (Intel Xeon).", "r²SCAN+rVV10 single point with band energies (6 atoms, 216 k-points, bands at 316 k-points): 13 s on 16 vCPUs (Intel Xeon).", "r²SCAN+rVV10 single point with density of states (6 atoms, 100 k-points, 800-point k-mesh for the density of states): 9 s on 16 vCPUs (Intel Xeon).", "r²SCAN+rVV10+SOC single point with density of states (6 atoms, 100 k-points, 800-point k-mesh for the density of states): 50 s on 16 vCPUs (Intel Xeon).", "Together these used 38 vCPU-minutes."]}}